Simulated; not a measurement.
{"formula": "Ag2Zn3Ga2", "space_group": "C2/m", "property": "electric field gradients and quadrupole couplings", "method": {"name": "r²SCAN", "program": "dft", "known_error": "In our tests on 74 crystals, 83 quadrupole couplings of various elements lay typically 10% from the measured ones, and within 25% four times in five, though small ones can be far off."}, "notes": ["The gradients are for atoms at rest. Vzz is the tensor's principal value of largest size. A coupling is the size of eQVzz/h, for the isotope's tabulated quadrupole moment Q (Stone, IAEA, INDC(NDS)-0833, 2021). A site's number counts its element's sites in the structure's order."], "caution": "Some of these results are doubtful; see the notes after them.", "values": {"sites": {"Ag": {"Vzz_1e21_V_per_m2": -4.23, "asymmetry": 0.23}, "Zn1": {"Vzz_1e21_V_per_m2": -2.53, "asymmetry": 0.74, "isotope": "67Zn", "quadrupole_coupling_size_MHz": 7.45, "highest_NQR_line_MHz": 2.06}, "Zn2": {"Vzz_1e21_V_per_m2": -3.21, "asymmetry": 0.7, "isotope": "67Zn", "quadrupole_coupling_size_MHz": 9.46, "highest_NQR_line_MHz": 2.63}, "Ga": {"Vzz_1e21_V_per_m2": -3.85, "asymmetry": 0.75, "Vzz_axis": "along its bonds to Ag and Ga", "isotope": "69Ga", "quadrupole_coupling_size_MHz": 15.9, "highest_NQR_line_MHz": 8.68}}}, "structure": {"cell": {"a": 8.593, "b": 3.864, "c": 6.792, "beta": 92.69}, "sites": [["Ag", "4i", 0.4273, 0, 0.2757], ["Zn", "2a", 0, 0, 0], ["Zn", "4i", 0.2873, 0, 0.8733], ["Ga", "4i", 0.1405, 0, 0.4128]], "relaxed_in": "r²SCAN", "starting_structure": "a calculated one from the Alexandria database"}, "ground_state": {"method": "r²SCAN", "program": "dft", "energy_above_hull_meV_per_atom": 88, "magnetic_order": "none"}, "notes_on_the_results": {"notes": ["By Löwdin's projections, Ga's p orbital along the axis of Vzz holds 0.88 electrons, and the two across it 0.86 each on average. These counts move charge from anions to cations, so they compare only between sites with like neighbours, and to about 0.03 electron. In our tests an imbalance of under 0.2 electron followed the gradient poorly.", "At Ag, Zn1 and Zn2, a coarser mesh of k-points may change the gradient by up to a quarter, or by 0.04 × 10²¹ V/m² where it is small."]}, "run_times": {"this_property": ["r²SCAN single point with electric field gradients, 2 runs (7 atoms): 12 s (1,728 k-points) and 34 s (3,600 k-points) on 16 vCPUs (AMD EPYC).", "r²SCAN single point (7 atoms, 810 k-points): 11 s on 16 vCPUs (AMD EPYC).", "Together these used 15 vCPU-minutes."]}}